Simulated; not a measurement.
{"formula": "Cs2PaSe3", "space_group": "Cmcm", "property": "band gap", "method": {"name": "HSE06, without phonons or spin–orbit coupling", "program": "dft", "known_error": "We have no test on such magnets, and in our tests on four magnetic dioxides of actinides HSE06 missed the measured gap by 0.3 eV on average."}, "notes": ["Spin–orbit coupling, which is left out, splits a partly filled f shell, and may change this gap markedly.", "Coordinates of k are in the reciprocal axes of the conventional cell.", "The remaining notes are on the crystal's structure and ground state.", "Few compounds of Pa have been made, so a missing competing phase is likelier than usual.", "A partly filled 5f shell has several states in r²SCAN, and a calculation can end in one that is up to 0.1 eV per atom above the lowest, with another gap and another ranking of the magnetic orders.", "r²SCAN puts the filled 5f levels of protactinium too high and the empty ones too low, so the real gap may be much wider than r²SCAN's.", "r²SCAN+rVV10 can choose the wrong magnetic order, or give one to a crystal that really has none."], "caution": "Some of these results are doubtful; see the notes after them.", "structure": {"cell": {"a": 13.279, "b": 9.668, "c": 7.638}, "sites": [["Cs", "8g", 0.1555, 0.1642, 0.25], ["Pa", "4c", 0, 0.586, 0.25], ["Se", "4c", 0, 0.8603, 0.25], ["Se", "8e", 0.3569, 0, 0]], "relaxed_in": "r²SCAN+rVV10", "starting_structure": "a calculated one, made by putting other elements into a structure from the Materials Project or the Crystallography Open Database and relaxing it with the learned potential PET-OMat"}, "values": {"band_gap_eV": 2.04, "gap_type": "direct", "valence_top_at": "zone-boundary point k = (1, 0, 0)", "conduction_bottom_at": "zone-boundary point k = (1, 0, 0)", "least_direct_gap_eV": 2.04, "band_gap_with_spin_orbit_eV": null, "sizes_of_the_largest_moments_within_atomic_spheres_μB": {"Pa": 0.83}}, "ground_state": {"method": "r²SCAN+rVV10", "program": "dft", "energy_above_hull_meV_per_atom": 73, "band_gap_eV": 0.54, "band_gap_with_spin_orbit_eV": 0.37, "magnetic_order": "ferromagnetic", "kind_of_order_is_decided_in_this_method": false}, "notes_on_the_results": {"notes": ["Both edges belong to the majority spin.", "HSE06's state is the lower of two that were found with the d or f orbitals filled differently, by 1 meV per atom.", "HSE06 with spin–orbit coupling isn't set up here for magnets. The change that the coupling makes in r²SCAN+rVV10 would leave a gap of 1.87 eV, but what it does to this partly filled shell there needn't hold in HSE06.", "The remaining notes are on the crystal's structure and ground state.", "The crystal lies 73 meV per atom above another structure of this formula, one built by analogy with a form of Cs₂ThSe₃, in space group C2/m.", "The ground state's moments on protactinium are the spins alone, without the orbital moments that spin–orbit coupling brings. The real moments on protactinium, and their order, may be quite different, or they may vanish.", "The magnetic order is undecided, since the lowest states are too close to rank with confidence."]}, "run_times": {"this_property": ["HSE06 single point with band energies (12 atoms, 3×3×3 k-mesh, bands at 5 k-points, spin-polarised): 11 min on 16 vCPUs (Intel Xeon).", "HSE06 single point with band energies (12 atoms, 3×3×3 k-mesh, bands at 5 k-points, spin-polarised): 6.4 min on 32 vCPUs (AMD EPYC).", "PBEsol+U single point, 2 runs (12 atoms, 8 k-points, spin-polarised): 32 to 39 s each on 4 vCPUs (Intel Xeon).", "PBEsol+U search for the lowest filling of the orbitals (12 atoms, 8 k-points, spin-polarised, light settings): 4.0 min on 4 vCPUs (Intel Xeon).", "Together these used 6.7 vCPU-hours."]}}